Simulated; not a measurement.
{"formula": "K3La2YS6", "space_group": "C2/m", "property": "electric field gradients and quadrupole couplings", "method": {"name": "r²SCAN+rVV10", "program": "dft", "known_error": "In our tests on 74 crystals, 83 quadrupole couplings of various elements lay typically 10% from the measured ones, and within 25% four times in five, though small ones can be far off."}, "notes": ["The gradients are for atoms at rest. Vzz is the tensor's principal value of largest size. A coupling is the size of eQVzz/h, for the isotope's tabulated quadrupole moment Q (Stone, IAEA, INDC(NDS)-0833, 2021). A site's number counts its element's sites in the structure's order.", "The remaining notes are on the crystal's structure and ground state.", "The gap in r²SCAN+rVV10 is typically 20 to 30% too narrow, by our tests."], "values": {"sites": {"K1": {"Vzz_1e21_V_per_m2": -1.54, "asymmetry": 0.3, "isotope": "39K", "quadrupole_coupling_size_MHz": 2.25, "highest_NQR_line_MHz": 1.14}, "K2": {"Vzz_1e21_V_per_m2": -1.39, "asymmetry": 0.04, "isotope": "39K", "quadrupole_coupling_size_MHz": 2.03, "highest_NQR_line_MHz": 1.01}, "La": {"Vzz_1e21_V_per_m2": 6.29, "asymmetry": 0.02, "Vzz_axis": "at 58° to its shortest bond (to S)", "isotope": "139La", "quadrupole_coupling_size_MHz": 31.3, "highest_NQR_line_MHz": 6.71}, "Y": {"Vzz_1e21_V_per_m2": 1.59, "asymmetry": 0.05}, "S1": {"Vzz_1e21_V_per_m2": 1.14, "asymmetry": 0.25, "isotope": "33S", "quadrupole_coupling_size_MHz": 1.91, "highest_NQR_line_MHz": 0.967}, "S2": {"Vzz_1e21_V_per_m2": 1.13, "asymmetry": 0.3, "isotope": "33S", "quadrupole_coupling_size_MHz": 1.9, "highest_NQR_line_MHz": 0.965}}}, "structure": {"cell": {"a": 7.259, "b": 12.575, "c": 7.657, "beta": 108.45}, "sites": [["K", "2a", 0, 0, 0], ["K", "4g", 0, 0.3326, 0], ["La", "4h", 0, 0.1665, 0.5], ["Y", "2d", 0, 0.5, 0.5], ["S", "4i", 0.2487, 0, 0.709], ["S", "8j", 0.2303, 0.3394, 0.7093]], "relaxed_in": "r²SCAN+rVV10", "starting_structure": "a calculated one from the Alexandria database"}, "ground_state": {"method": "r²SCAN+rVV10", "program": "dft", "energy_above_hull_meV_per_atom": 7, "magnetic_order": "none"}, "run_times": {"this_property": ["r²SCAN+rVV10 single point with electric field gradients (12 atoms, 5×5×5 k-mesh): 5 s on 16 vCPUs (AMD EPYC)."]}}